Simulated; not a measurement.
{"formula": "Ag2(NO3)Br", "space_group": "Pnma", "property": "dielectric response", "method": {"name": "r²SCAN perturbation theory, at 0 K", "program": "dft"}, "notes": ["The indices and the reflectance, at normal incidence, hold well below the gap and above the vibrations, and the polarisability is by Clausius and Mossotti's relation. A single permittivity is a mean over directions, and the single index and the reflectance follow from the mean electronic permittivity. The principal indices are listed lowest first, and the birefringence is their spread.", "Tensors have x along a and y in the plane of a and b, and a Born tensor is that of the atom at its site's listed position, with a row for each direction of the field. An element's sites are numbered in the structure's order.", "The listed frequencies are harmonic, at Γ and transverse, with each degenerate set given once, and a negative one is imaginary. Stability away from Γ wasn't calculated.", "The remaining notes are on the crystal's structure and ground state.", "r²SCAN puts Cu's and Ag's filled d levels too high, so such a compound's gap is typically 0.8 to 1.5 eV too narrow, and can close."], "structure": {"cell": {"a": 6.734, "b": 5.08, "c": 13.001}, "sites": [["Ag", "4c", 0.1399, 0.25, 0.2486], ["Ag", "4c", 0.2599, 0.25, 0.9733], ["N", "4c", 0.1456, 0.25, 0.6489], ["Br", "4c", 0.3885, 0.25, 0.4105], ["O", "4c", 0.2882, 0.25, 0.7102], ["O", "8d", 0.0719, 0.0363, 0.6178]], "relaxed_in": "r²SCAN", "starting_structure": "a measured one from the Crystallography Open Database"}, "values": {"static_permittivity": null, "electronic_permittivity": 3.94, "ionic_permittivity": null, "refractive_index": 1.98, "principal_refractive_indices": [1.929, 1.942, 2.077], "birefringence": 0.147, "reflectance_below_the_gap": 0.109, "electronic_polarisability_Å3_per_formula_unit": 13.1, "static_permittivity_tensor": null, "electronic_permittivity_tensor": [[3.77, 0, 0], [0, 4.31, 0], [0, 0, 3.72]], "born_charges_e": [{"site": "Ag1", "mean": 1.27, "tensor": [[1.19, 0, 0.09], [0, 1.33, 0], [0.14, 0, 1.28]]}, {"site": "Ag2", "mean": 1.38, "tensor": [[1.43, 0, -0.03], [0, 1.49, 0], [-0.2, 0, 1.21]]}, {"site": "N", "mean": 2.05, "tensor": [[1.54, 0, 1.57], [0, 3.49, 0], [1.58, 0, 1.11]]}, {"site": "Br", "mean": -0.99, "tensor": [[-0.85, 0, -0.05], [0, -1.11, 0], [-0.19, 0, -1.02]]}, {"site": "O1", "mean": -1.17, "tensor": [[-1.31, 0, -0.93], [0, -1.1, 0], [-0.82, 0, -1.11]]}, {"site": "O2", "mean": -1.26, "tensor": [[-1.0, -0.3, -0.28], [-0.63, -2.05, -0.41], [-0.4, -0.34, -0.74]]}], "infrared_active_frequencies_cm-1": [-61, 35, 39, 39, 40, 55, 66, 70, 86, 91, 98, 99, 99, 121, 126, 129, 153, 161, 172, 177, 182, 711, 715, 716, 794, 794, 1062, 1062, 1298, 1376, 1388], "permittivity_that_each_adds": null, "other_optical_frequencies_cm-1": [-64, -55, -52, 27, 30, 31, 31, 42, 43, 47, 49, 50, 51, 52, 61, 70, 79, 86, 87, 100, 101, 104, 112, 116, 117, 124, 127, 141, 148, 157, 164, 168, 169, 170, 180, 183, 713, 713, 714, 714, 714, 794, 794, 1062, 1063, 1304, 1313, 1320, 1380, 1409], "highest_polar_longitudinal_frequency_cm-1": 1407}, "ground_state": {"method": "r²SCAN", "program": "dft", "energy_above_hull_meV_per_atom": 0, "magnetic_order": "none"}, "notes_on_the_results": {"notes": ["The static permittivity is too unsure to count as a result. A vibration at Γ is imaginary, at 64i cm⁻¹, so in r²SCAN the crystal would distort, unless zero-point motion or heat holds it. The ions' response holds only at a minimum. Moving the atoms along the vibration at 64i cm⁻¹ would lower the space group to P2_1/c. From the electrons and the real vibrations alone, the static permittivity would be 9.41 along a, 9.00 along b and 9.67 along c, with a mean of 9.36.", "The lowest optical vibration's kinetic energy is 92% O, and the highest one's 71% N and 29% O.", "By site, the lowest vibration's kinetic energy is 84% O2.", "The structure's symmetry forbids piezoelectricity."], "on_the_method": {"known_error": "In our tests against measurements, in r²SCAN, electronic permittivities under 5, in transition metals' compounds, were typically 10% off (4 crystals)."}}, "run_times": {"this_property": ["r²SCAN DFPT Γ-point phonons, permittivity and Born charges with their ground state (28 atoms, 32 k-points, further k-points of its own for the field's response): 2.0 min on 16 vCPUs (AMD EPYC)."]}}